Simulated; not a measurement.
{"formula": "Er5Tl3", "space_group": "P6_3/mcm", "property": "optical response and colour of a metal", "method": {"name": "r²SCAN", "program": "our DFT code", "known_error": "In our tests on 21 metals, its reflectance near 633 nm missed the measured one by 4 percentage points in the median, but by 19 to 28 in copper, TiN and AuAl₂, and in an earlier test by 38 in VN."}, "notes": ["The spectrum is that of independent particles, without local fields or spin–orbit coupling. The free electrons' damping isn't calculated, but taken as 0.1 eV. The transitions between bands are smeared by 0.1 eV, and their lifetimes, which would smooth peaks and dips, are left out.", "A reflectance is a flat surface's at normal incidence, and the colour is that of its mirror reflection in daylight. They and ε are means over polarisations. The film is free-standing and has that mean ε, and the sunlight is AM1.5G. The sphere is far smaller than the wavelength, and a value for a range is a mean over photon energy.", "The 4f electrons of Er are held in the core, so every transition from or to them is missing.", "The lowest plasmon is taken as the first energy at which ε₁ rises through zero with an ε₂ under 2, or under 5 if that zero is sharp. The strongest peak of energy loss can lie far higher. Over 8 eV ε₁ often grazes zero, so the plasmon can be many eV wide, and another zero could have counted. Its energy hasn't been tested against measurement.", "The remaining notes are on the crystal's structure and ground state.", "Er is calculated as trivalent, with its 4f electrons held in the core, so their moment and levels are left out. Its PAW file is pslibrary's, regenerated with an added f projector that was set by agreement with VASP.", "The ground state's values with spin–orbit coupling are our DFT code's without it, plus the changes that VASP finds in r²SCAN, since our DFT code can't add it with our PAW files that hold 4f electrons in the core."], "values": {"unscreened_plasma_energy_of_free_electrons_eV": 1.8, "least_unscreened_plasma_energy_over_polarisations_eV": 1.71, "polarisation_of_plasmon_and_onset": "along c", "lowest_plasmon_eV": 12.86, "interband_onset_eV": null, "reflectance_percent": {"450 nm": 45, "550 nm": 56, "633 nm": 51, "650 nm": 51}, "permittivity_at_633_nm": {"ε1": 1.1, "ε2": 18}, "interband_ε2": {"0.5 eV": 43, "0.75 eV": 35, "1 eV": 23, "1.25 eV": 23, "1.5 eV": 23, "2 eV": 18, "3 eV": 8.6, "5 eV": 10}, "colour_CIELAB": {"L*": 78, "a*": -4, "b*": 9, "C*": 10}, "sunlight_absorbed_by_an_opaque_piece_percent": 48, "daylight_through_a_10_nm_film_percent": 28, "width_of_hyperbolic_range_eV": 0.0, "absorption_of_a_small_sphere_in_water_um2_per_um3": {"400 to 700 nm": 21, "700 to 1350 nm": 5.6}, "mean_interband_ε2_from_800_to_2500_nm": 28}, "structure": {"cell": {"a": 8.875, "c": 6.553}, "sites": [["Er", "4d", "1/3", "2/3", 0], ["Er", "6g", 0.2365, 0, 0.25], ["Tl", "6g", 0.5981, 0, 0.25]], "relaxed_in": "r²SCAN", "starting_structure": "a calculated one from the Materials Project"}, "ground_state": {"method": "r²SCAN", "program": "our DFT code", "energy_above_hull_meV_per_atom": 6, "magnetic_order_without_4f_moments": "none"}, "notes_on_the_results": {"notes": ["The free electrons' plasma energy is 1.80 eV (1.7 across c and 1.9 along c). The plasmon is given for light polarised along c, where the crystal conducts best. That polarisation's ε₁ first rises through zero at 0.29 eV, but with an ε₂ of 85 that is too damped to count as a plasmon. The lowest zero that is sharp, or has little loss, is the plasmon at 12.86 eV.", "Up to 8 eV, the mean ε₂ of the transitions between bands has a local peak of 11 at 4.9 eV. For light polarised along c, the ε₂ of the transitions between bands is already over 1 at 0.3 eV, the lowest energy that is looked at, so no onset is given. A clear window, in which it stays under 1 just above the plasmon, is looked for only where the plasmon lies under 5 eV.", "At 633 nm, by axis, ε is 4.2 + 16i across c and −5.1 + 21i along c. Depending on the polarisation, it reflects 47% across c and 59% along c, a contrast of 13 points by the unrounded values.", "Between 0.5 and 5 eV, a small sphere of it in water absorbs with its most prominent peak at 4.08 eV, where its cross-section for each volume is 42 μm² per μm³ and ε is 0.03 + 6.8i for the polarisation that absorbs most. The sphere's plasmon needs ε₁ near −3.5 and a small ε₂.", "From 1.73 eV to 2.16 eV, ε₁ is negative for one polarisation and positive for another, and that is the widest of several such stretches. But to count as hyperbolic it has to be larger in size than ε₂ in both, and no such range is 0.05 eV wide. Within that stretch it comes nearest at 1.96 eV, where ε is 4.2 + 16i across c and −5.1 + 21i along c.", "The remaining notes are on the crystal's structure and ground state.", "An estimate puts this formula's other structure higher. It rests on a stored DFT result in our DFT code's r²SCAN+rVV10, shifted by a fit to the scale of our DFT code's r²SCAN. Only the shift depends on a structure that a learned potential relaxed."]}, "run_times": {"this_property": ["Our DFT code, r²SCAN single point with independent-particle optics (16 atoms, 175 k-points, 172 empty bands): 71 min on 4 vCPUs (AMD EPYC)."]}}